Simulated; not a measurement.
{"title": "Electromigration barriers: the Ti adatom on TiSi(010)", "crystal": {"formula": "TiSi", "structure": "FeB type", "space group": "Pnma (62)", "r²SCAN conventional cell's edges in Å, and its angles": [6.506, 3.631, 4.99, 90.0, 90.0, 90.0]}, "face": "An ideal cut, bare and relaxed, with no search for a reconstruction or segregation. It has Si and Ti outermost.", "method": "Plane-wave PAW DFT, in a periodic slab of 192 atoms, 9.2 Å thick, with its lowest layers held, about 15 Å of vacuum and a dipole correction, at the perfect crystal's lattice at 0 K, with no spin–orbit coupling or zero-point energy. The learned potential PET-MAD proposed the starting structures, and gives none of the values. Structures and vibrations are r²SCAN's, without spin, with 0.25 eV of Gaussian smearing and k-points about 0.19 Å⁻¹ apart. Energies are single points on an interpolated mesh that is twice as fine, extrapolated from 0.15 eV of smearing to none, each with a search for lower electronic and magnetic states at 0.31 Å⁻¹. PBEsol and RPBE take those structures, scaled to their own volumes of the crystal. The smooth cutoff's middle is 360 eV in r²SCAN and 360 eV in the others. In our usual cell, of 96 sites, the defect came too near its own image, so the whole search was repeated in this wider one. The runs below include every cell's, and our tests of size began from the usual cells. The chemical potentials come from a bulk cell of 96 sites. The vibrations of form 2 and the saddle of hop 1 were run separately, in 61 minutes on an H100, and aren't among its listed runs.", "lab_check": "This method missed its lab check. The main method differed from 11 measured barriers of a metal's own adatom, on faces of Al, Cu, Ir, Rh and W, by 22% on average (9 too high), and gave no value for 1 more. Our limit for passing is 20%. Vacancies, formation energies and compounds' faces are unchecked.", "our_tests": "In r²SCAN, on pure metals, larger slabs moved 47 defects' easiest barriers on average by 5% of their mean size (0.29 eV at most, and 8 by over 10%), their formation energies by 10% (0.22 eV, and 22), and 39 activation energies by 4% (0.28 eV, and 7). Denser k-points moved barriers and activation energies by under 1% on average, and δD's prefactor by up to twofold. Compounds' faces weren't tested so. A search can miss a lower form or route. ", "about": "As this defect travels it carries 1 Ti atom with it. A migration barrier is the highest saddle of the lowest route found on which the defect advances without end, over the lowest form that has the same atoms, which needn't lie on that route. How much it carries depends on its number too, so the activation energy adds its formation energy, with atoms taken from or given to the bulk. That is an effective energy at 300 °C, with the chemical potentials that the bulk's single defects set at the exact composition. δD is its number per area in equilibrium, with its vibrations' entropy, times its diffusion coefficient and an atom's volume, on a terrace with no steps or thermal expansion. Neither δD nor the activation energy is given where it forms for under 0.15 eV in this slab, since a face with so cheap a defect wouldn't stay as it was cut. Rates are from classical harmonic transition-state theory, with the forms in equilibrium with each other, and are poor for barriers under about 0.15 eV. All methods use r²SCAN's vibrations of all the free atoms, in which any mode under 1.0 THz counts as that, but for a saddle's unstable one. Diffusion is that of a walk on the listed hops. A hop with no prefactor of its own takes that of r²SCAN's limiting one, and a form with no vibrations of its own takes the entropy of r²SCAN's lowest. The walk's count of parallel paths can be threefold off. The temperatures stand for a working chip, an accelerated test and the hottest step in making its wiring, at zero pressure. The current's force isn't calculated here. Lengths are in Å, volumes in Å³, charges in e and moments in μB. Bader charges are rough, and are left out where the program found their basins unstable. In r²SCAN the Ti adatom on (010) rests at 0 K as Ti on Si's site and Si adatom, which is 0.61 eV lower, and its barrier counts from there.", "search": {"about": "The potential tried the extra atom's hops, alone and in exchange with a neighbour. The defect could have at most two further misplaced atoms or empty sites, within about 5 Å, and no deeper than 1.6 Å. That width left out its displaced neighbours. A second search, from another seed, went on from the first. It sought no saddle over 7 eV. r²SCAN screened the likely hops by single points, and refined the lowest routes by climbing-image elastic bands.", "on the potential": {"forms": 6, "elastic bands": 247}, "in r²SCAN": {"single points": 14, "relaxations": 6, "elastic bands": 8}}, "effective formation energy of its lowest form, eV": {"r²SCAN": 1.0, "PBEsol": 0.94, "RPBE": 0.98, "spread": "0.05 eV, or 5% of their mean size"}, "supercell": [[9.9791, -13.0126, 0.0], [9.9791, 13.0126, 0.0], [0.0, 0.0, 24.0]], "top layers of the clean face, in r²SCAN": {"Si": {"mean Bader charge": -1.13, "mean moment": 0.0}, "Ti": {"mean Bader charge": 1.23, "mean moment": 0.0}}, "forms, with energies over each method's lowest": [{"form": 1, "energy, eV": {"r²SCAN": 0.0, "PBEsol": 0.0, "RPBE": 0.0}, "in r²SCAN": {"parts": [{"part": "Ti on Si's site", "site's depth under the top": 0.0, "neighbours": {"Si": "1 at 2.50, 1 at 2.68, 1 at 2.71", "Ti": "1 at 2.55, 1 at 2.59, 1 at 2.70"}, "Bader charge": 0.62, "moment": 0.16}, {"part": "Si adatom", "height over the top": 0.8, "straight beneath": "Ti, 2.7 down", "neighbours": {"Si": "1 at 2.31", "Ti": "1 at 2.50, 2 at 2.63, 1 at 2.70, 1 at 2.85"}, "Bader charge": -1.12}], "the parts' distances from each other, from an antisite's lattice site": [1.99], "other atoms far off any site, with that distance": [["Ti", 0.82]], "structure": {"elements, in order": "Si48Ti48Si48Ti49", "positions": [[4.2673, 3.5393, 6.5], [3.2169, 0.2862, 6.5], [10.7012, -10.0456, 8.3157], [11.7516, -6.7924, 8.3157], [4.2673, 3.5393, 10.1314], [3.2169, 0.2862, 10.1314], [9.2569, -2.967, 6.5], [8.2065, -6.2201, 6.5], [5.7117, -3.5393, 8.3157], [6.7621, -0.2862, 8.3157], [9.2569, -2.967, 10.1314], [8.2065, -6.2201, 10.1314], [9.2569, 3.5393, 6.5], [8.2065, 0.2862, 6.5], [5.7117, 2.967, 8.3157], [6.7621, 6.2201, 8.3157], [9.2569, 3.5393, 10.1314], [8.2065, 0.2862, 10.1314], [9.2569, 10.0456, 6.5], [8.2065, 6.7925, 6.5], [15.6908, -3.5393, 8.3157], [16.7412, -0.2862, 8.3157], [9.2569, 10.0456, 10.1314], [8.2065, 6.7925, 10.1314], [14.2464, -2.967, 6.5], [13.196, -6.2201, 6.5], [10.7012, -3.5393, 8.3157], [11.7516, -0.2862, 8.3157], [14.2464, -2.967, 10.1314], [13.196, -6.2201, 10.1314], [14.2464, 3.5393, 6.5], [13.196, 0.2862, 6.5], [10.7012, 2.967, 8.3157], [11.7516, 6.2201, 8.3157], [14.2464, 3.5393, 10.1314], [13.196, 0.2862, 10.1314], [4.2673, -2.967, 6.5], [13.196, 6.7925, 6.5], [10.7012, 9.4733, 8.3157], [1.7726, -0.2862, 8.3157], [4.2673, -2.967, 10.1314], [13.196, 6.7925, 10.1314], [9.2569, -9.4732, 6.5], [18.1855, 0.2862, 6.5], [15.6908, 2.967, 8.3157], [6.7621, -6.7924, 8.3157], [9.2569, -9.4732, 10.1314], [18.1855, 0.2862, 10.1314], [11.8336, -8.6149, 6.5], [10.6193, -11.8681, 6.5], [3.135, 2.1086, 8.3157], [4.3493, 5.3618, 8.3157], [11.8336, -8.6149, 10.1314], [10.6193, -11.8681, 10.1314], [6.8441, -2.1087, 6.5], [5.6298, -5.3618, 6.5], [8.1245, -4.3977, 8.3157], [9.3388, -1.1445, 8.3157], [6.8441, -2.1087, 10.1314], [5.6298, -5.3618, 10.1314], [6.8441, 4.3976, 6.5], [5.6298, 1.1445, 6.5], [8.1245, 2.1086, 8.3157], [9.3388, 5.3618, 8.3157], [6.8441, 4.3976, 10.1314], [5.6298, 1.1445, 10.1314], [16.8231, -2.1087, 6.5], [15.6088, -5.3618, 6.5], [8.1245, 8.6149, 8.3157], [9.3388, 11.8681, 8.3157], [16.8231, -2.1087, 10.1314], [15.6088, -5.3618, 10.1314], [11.8336, -2.1087, 6.5], [10.6193, -5.3618, 6.5], [13.1141, -4.3977, 8.3157], [14.3284, -1.1445, 8.3157], [11.8336, -2.1087, 10.1314], [10.6193, -5.3618, 10.1314], [11.8336, 4.3976, 6.5], [10.6193, 1.1445, 6.5], [13.1141, 2.1086, 8.3157], [14.3284, 5.3618, 8.3157], [11.8336, 4.3976, 10.1314], [10.6193, 1.1445, 10.1314], [1.8545, -2.1087, 6.5], [10.6193, 7.6508, 6.5], [13.1141, 8.6149, 8.3157], [4.3493, -1.1445, 8.3157], [1.8545, -2.1087, 10.1314], [10.6193, 7.6508, 10.1314], [6.8441, -8.6149, 6.5], [15.6088, 1.1445, 6.5], [18.1036, 2.1086, 8.3157], [9.3388, -7.6508, 8.3157], [6.8441, -8.6149, 10.1314], [15.6088, 1.1445, 10.1314], [10.6871, -10.0409, 11.9499], [11.7309, -6.7778, 11.9331], [4.3128, 3.4717, 13.7345], [3.2182, 0.3053, 13.7429], [11.843, -6.8692, 15.7331], [5.711, -3.5336, 11.9429], [6.7671, -0.289, 11.9454], [9.2696, -2.9748, 13.739], [8.1606, -6.2078, 13.7161], [5.5304, -3.5053, 15.6759], [6.9661, -0.2547, 15.6822], [5.7302, 2.9619, 11.9374], [6.7541, 6.2207, 11.9517], [9.2741, 3.5348, 13.7475], [8.2085, 0.2761, 13.7411], [5.5413, 2.9779, 15.6836], [6.9068, 6.2449, 15.686], [15.6868, -3.5462, 11.9555], [16.7378, -0.2806, 11.9454], [9.2559, 10.0954, 13.7823], [8.1751, 6.7902, 13.7523], [15.4977, -3.5156, 15.6867], [16.8852, -0.2523, 15.6672], [10.7062, -3.5405, 11.9483], [11.7504, -0.2865, 11.9515], [14.2383, -2.9939, 13.7571], [13.1522, -6.2488, 13.7521], [10.5172, -3.5191, 15.6809], [11.9297, -0.2427, 15.6848], [10.71, 2.9699, 11.9513], [11.7386, 6.2259, 11.9549], [14.2764, 3.5295, 13.7505], [13.1838, 0.2772, 13.7468], [10.5317, 3.0108, 15.685], [11.9099, 6.2736, 15.6858], [10.6877, 9.4841, 11.9625], [1.7755, -0.2827, 11.9508], [4.2802, -2.9669, 13.7379], [13.1657, 6.7953, 13.7498], [10.5127, 9.5606, 15.704], [2.0085, -0.3987, 15.7364], [15.7066, 2.9683, 11.9533], [6.7438, -6.7987, 11.9429], [9.3752, -9.4817, 13.8853], [18.1516, 0.2849, 13.7392], [15.5443, 2.9974, 15.6856], [6.8684, -6.7126, 15.6526], [10.4818, -11.8225, 16.4782], [3.1346, 2.1056, 11.9245], [4.3426, 5.3519, 11.9547], [11.9064, -8.6111, 13.6786], [10.6326, -11.8345, 13.7866], [2.9862, 2.1264, 15.4526], [4.3545, 5.3117, 15.4072], [8.1167, -4.3943, 11.9351], [9.3433, -1.1511, 11.9436], [6.8575, -2.0974, 13.8059], [5.5883, -5.3431, 13.7867], [8.0301, -4.3745, 15.4019], [9.4316, -1.1317, 15.4137], [8.1346, 2.1005, 11.9507], [9.3322, 5.3577, 11.9551], [6.8556, 4.4, 13.8136], [5.6531, 1.1393, 13.789], [8.049, 2.1272, 15.4156], [9.4011, 5.3849, 15.4173], [8.1253, 8.6158, 11.9604], [9.3415, 11.8744, 11.9472], [16.8063, -2.1, 13.7997], [15.5673, -5.3746, 13.82], [8.0299, 8.6384, 15.4164], [9.4219, 12.0054, 15.4937], [13.1138, -4.4137, 11.9457], [14.3284, -1.1547, 11.9566], [11.8445, -2.1015, 13.8171], [10.5897, -5.3521, 13.8007], [13.0162, -4.4372, 15.4217], [14.4062, -1.1299, 15.4171], [13.1236, 2.1026, 11.955], [14.3184, 5.3548, 11.9577], [11.857, 4.4087, 13.8183], [10.611, 1.1579, 13.8125], [13.0512, 2.1279, 15.4185], [14.3831, 5.377, 15.4148], [13.1058, 8.614, 11.9479], [4.3505, -1.1437, 11.9424], [1.8723, -2.0916, 13.8015], [10.5816, 7.6808, 13.8272], [13.026, 8.653, 15.4121], [4.4668, -1.1099, 15.3928], [18.1225, 2.1225, 11.976], [9.322, -7.6679, 11.9552], [6.8807, -8.6162, 13.814], [15.5924, 1.152, 13.8079], [18.1635, 2.057, 15.5179], [9.3418, -7.5163, 15.435], [10.9325, -9.4006, 16.0672]]}}}, {"form": 2, "energy, eV": {"r²SCAN": 0.07, "PBEsol": 0.19, "RPBE": 0.1}, "in r²SCAN": {"parts": [{"part": "Ti on Si's site", "site's depth under the top": 0.0, "moment": 1.08}, {"part": "Si adatom", "height over the top": 0.81, "straight beneath": "Ti, 2.7 down", "neighbours": {"Si": "1 at 2.29", "Ti": "1 at 2.46, 1 at 2.57, 1 at 2.71, 1 at 2.74, 1 at 2.82"}}], "the parts' distances from each other, from an antisite's lattice site": [2.05], "other atoms far off any site, with that distance": [["Ti", 0.78]], "its vibrations' entropy over form 1's, in k": 0.2, "its share of these defects at 300 °C": 0.22}}, {"form": 3, "energy, eV": {"r²SCAN": 0.61, "PBEsol": 0.71, "RPBE": 0.6}, "in r²SCAN": {"parts": [{"part": "Ti adatom", "height over the top": 1.21, "straight beneath": "Ti, 3.1 down", "neighbours": {"Si": "1 at 2.43, 1 at 2.44", "Ti": "1 at 2.71, 1 at 2.81, 1 at 3.09"}, "moment": 1.4}]}}], "hops, with energies likewise": [{"hop": 1, "from form": 1, "to form": 2, "moves": ["Ti goes 2.46 Å, from Ti's site to Si's site", "Ti goes 2.33 Å, from Si's site to Ti's site", "Si goes 1.99 Å, from Si's site to off the sites", "Si goes 1.95 Å, from off the sites to Si's site"], "saddle, eV": {"r²SCAN": 1.02, "PBEsol": 1.04, "RPBE": 0.99}, "r²SCAN Vineyard prefactor from form 1, THz": 73.0}, {"hop": 2, "from form": 1, "to form": 3, "moves": ["Si goes 1.84 Å, from off the sites to Si's site", "Ti goes 1.63 Å, from Si's site to off the sites"], "saddle, eV": {"r²SCAN": 1.12, "PBEsol": 1.17, "RPBE": 1.06}, "r²SCAN Vineyard prefactor from form 1, THz": 17.0}, {"hop": 3, "from form": 3, "to form": 2, "moves": ["Si goes 1.9 Å, from Si's site to off the sites", "Ti goes 1.56 Å, from off the sites to Si's site"], "saddle, eV": {"r²SCAN": 1.12, "PBEsol": 1.19, "RPBE": 1.07}, "r²SCAN Vineyard prefactor from form 1, THz": 16.0}, {"hop": 4, "from form": 3, "to form": 1, "moves": ["Ti goes 2.68 Å, from off the sites to Ti's site", "Ti goes 2.45 Å, from Ti's site to Si's site", "Si goes 2.01 Å, from Si's site to off the sites"], "saddle, eV": {"r²SCAN": 1.56, "PBEsol": 1.49, "RPBE": 1.42}, "r²SCAN Vineyard prefactor from form 1, THz": 130.0}], "directions": {"along [001]": {"the hops in one period of r²SCAN's route, each in some orientation and sense": [2, 3, 1], "limiting hop": {"r²SCAN": 2, "PBEsol": 3, "RPBE": 3}, "migration barrier, eV": {"r²SCAN": 1.12, "PBEsol": 1.19, "RPBE": 1.07, "spread": "0.13 eV, or 11% of their mean size"}, "each method's limiting saddle over the plain Ti adatom on (010), eV": {"r²SCAN": 0.51, "PBEsol": 0.49, "RPBE": 0.47}, "activation energy, with its formation, eV": {"r²SCAN": 2.12, "PBEsol": 2.14, "RPBE": 2.05, "spread": "0.09 eV, or 4% of their mean size"}, "rates": {"r²SCAN unstable mode, i THz": 4.3, "r²SCAN Vineyard prefactor from form 1, in the fixed cell, THz": 17.0, "prefactor in a method with another limiting hop or lowest form, from r²SCAN's vibrations of those, as used, THz": {"PBEsol": 16.0, "RPBE": 16.0}, "log10 of the passages over one such saddle each way, per second, over the number of defects in the lowest form": {"100 °C": {"r²SCAN": -1.9, "PBEsol": -2.9, "RPBE": -1.2, "spread": 1.7}, "300 °C": {"r²SCAN": 3.4, "PBEsol": 2.7, "RPBE": 3.8, "spread": 1.1}, "400 °C": {"r²SCAN": 4.8, "PBEsol": 4.3, "RPBE": 5.2, "spread": 0.9}}}, "log10 of the defect's own diffusion coefficient at 300 °C, in cm²/s": {"r²SCAN": -11.6, "PBEsol": -12.1, "RPBE": -11.1}, "log10 of δD, in cm³/s": {"100 °C": {"r²SCAN": -37.8, "PBEsol": -38.0, "RPBE": -36.8, "spread": 1.2}, "300 °C": {"r²SCAN": -27.8, "PBEsol": -27.9, "RPBE": -27.2, "spread": 0.7}, "400 °C": {"r²SCAN": -25.1, "PBEsol": -25.2, "RPBE": -24.5, "spread": 0.7}}, "limiting saddle, in r²SCAN": {"moving atoms": [{"element": "Si", "off the straight line": 0.12, "neighbours": {"Ti": "2 at 2.53, 1 at 2.57, 1 at 2.59", "Si": "1 at 2.58, 1 at 2.88"}, "Bader charge": -1.09}, {"element": "Ti", "off the straight line": 0.11, "neighbours": {"Si": "1 at 2.44, 1 at 2.52", "Ti": "1 at 2.69, 1 at 2.84, 1 at 2.88, 1 at 3.07"}, "Bader charge": 0.61, "moment": 1.49}], "structure": {"elements, in order": "Si48Ti48Si48Ti49", "positions": [[4.2673, 3.5393, 6.5], [3.2169, 0.2862, 6.5], [10.7012, -10.0456, 8.3157], [11.7516, -6.7924, 8.3157], [4.2673, 3.5393, 10.1314], [3.2169, 0.2862, 10.1314], [9.2569, -2.967, 6.5], [8.2065, -6.2201, 6.5], [5.7117, -3.5393, 8.3157], [6.7621, -0.2862, 8.3157], [9.2569, -2.967, 10.1314], [8.2065, -6.2201, 10.1314], [9.2569, 3.5393, 6.5], [8.2065, 0.2862, 6.5], [5.7117, 2.967, 8.3157], [6.7621, 6.2201, 8.3157], [9.2569, 3.5393, 10.1314], [8.2065, 0.2862, 10.1314], [9.2569, 10.0456, 6.5], [8.2065, 6.7925, 6.5], [15.6908, -3.5393, 8.3157], [16.7412, -0.2862, 8.3157], [9.2569, 10.0456, 10.1314], [8.2065, 6.7925, 10.1314], [14.2464, -2.967, 6.5], [13.196, -6.2201, 6.5], [10.7012, -3.5393, 8.3157], [11.7516, -0.2862, 8.3157], [14.2464, -2.967, 10.1314], [13.196, -6.2201, 10.1314], [14.2464, 3.5393, 6.5], [13.196, 0.2862, 6.5], [10.7012, 2.967, 8.3157], [11.7516, 6.2201, 8.3157], [14.2464, 3.5393, 10.1314], [13.196, 0.2862, 10.1314], [4.2673, -2.967, 6.5], [13.196, 6.7925, 6.5], [10.7012, 9.4733, 8.3157], [1.7726, -0.2862, 8.3157], [4.2673, -2.967, 10.1314], [13.196, 6.7925, 10.1314], [9.2569, -9.4732, 6.5], [18.1855, 0.2862, 6.5], [15.6908, 2.967, 8.3157], [6.7621, -6.7924, 8.3157], [9.2569, -9.4732, 10.1314], [18.1855, 0.2862, 10.1314], [11.8336, -8.6149, 6.5], [10.6193, -11.8681, 6.5], [3.135, 2.1086, 8.3157], [4.3493, 5.3618, 8.3157], [11.8336, -8.6149, 10.1314], [10.6193, -11.8681, 10.1314], [6.8441, -2.1087, 6.5], [5.6298, -5.3618, 6.5], [8.1245, -4.3977, 8.3157], [9.3388, -1.1445, 8.3157], [6.8441, -2.1087, 10.1314], [5.6298, -5.3618, 10.1314], [6.8441, 4.3976, 6.5], [5.6298, 1.1445, 6.5], [8.1245, 2.1086, 8.3157], [9.3388, 5.3618, 8.3157], [6.8441, 4.3976, 10.1314], [5.6298, 1.1445, 10.1314], [16.8231, -2.1087, 6.5], [15.6088, -5.3618, 6.5], [8.1245, 8.6149, 8.3157], [9.3388, 11.8681, 8.3157], [16.8231, -2.1087, 10.1314], [15.6088, -5.3618, 10.1314], [11.8336, -2.1087, 6.5], [10.6193, -5.3618, 6.5], [13.1141, -4.3977, 8.3157], [14.3284, -1.1445, 8.3157], [11.8336, -2.1087, 10.1314], [10.6193, -5.3618, 10.1314], [11.8336, 4.3976, 6.5], [10.6193, 1.1445, 6.5], [13.1141, 2.1086, 8.3157], [14.3284, 5.3618, 8.3157], [11.8336, 4.3976, 10.1314], [10.6193, 1.1445, 10.1314], [1.8545, -2.1087, 6.5], [10.6193, 7.6508, 6.5], [13.1141, 8.6149, 8.3157], [4.3493, -1.1445, 8.3157], [1.8545, -2.1087, 10.1314], [10.6193, 7.6508, 10.1314], [6.8441, -8.6149, 6.5], [15.6088, 1.1445, 6.5], [18.1036, 2.1086, 8.3157], [9.3388, -7.6508, 8.3157], [6.8441, -8.6149, 10.1314], [15.6088, 1.1445, 10.1314], [10.6937, -10.0285, 11.9678], [11.7441, -6.8028, 11.957], [4.3261, 3.5275, 13.725], [3.1957, 0.3205, 13.743], [11.816, -6.621, 15.7242], [5.7136, -3.5361, 11.9522], [6.7641, -0.2879, 11.947], [9.2734, -2.9704, 13.7441], [8.1949, -6.2515, 13.7542], [5.5323, -3.4841, 15.6886], [6.9361, -0.2433, 15.6778], [5.7293, 2.9676, 11.9367], [6.7561, 6.227, 11.9525], [9.2813, 3.5371, 13.7441], [8.1979, 0.2799, 13.7419], [5.597, 3.0183, 15.664], [6.9183, 6.2447, 15.6887], [15.6966, -3.5451, 11.9468], [16.7203, -0.2886, 11.9331], [9.2652, 10.0878, 13.7733], [8.1848, 6.7945, 13.7552], [15.5219, -3.4939, 15.675], [16.8804, -0.2585, 15.6677], [10.7054, -3.5355, 11.9448], [11.7446, -0.2852, 11.948], [14.2626, -2.9727, 13.7333], [13.1767, -6.2302, 13.7562], [10.5308, -3.505, 15.6757], [11.9195, -0.2444, 15.6816], [10.7092, 2.9709, 11.9493], [11.7433, 6.2308, 11.955], [14.2598, 3.5377, 13.7449], [13.1743, 0.2814, 13.743], [10.5341, 3.0136, 15.6833], [11.9176, 6.2754, 15.6851], [10.7018, 9.4923, 11.9664], [1.7943, -0.3115, 11.9263], [4.2802, -2.9566, 13.7497], [13.1793, 6.8013, 13.7501], [10.5171, 9.5663, 15.7035], [1.9172, -0.1547, 15.7174], [15.6951, 2.9705, 11.9502], [6.755, -6.795, 11.9538], [9.3227, -9.517, 13.8369], [18.1216, 0.2663, 13.7154], [15.5055, 3.0051, 15.6852], [6.9253, -6.7588, 15.6814], [10.5493, -10.9812, 15.9868], [3.1347, 2.1055, 11.9415], [4.3485, 5.3628, 11.9494], [11.8571, -8.603, 13.8719], [10.5636, -11.9405, 13.6447], [3.1037, 2.1943, 15.4519], [4.2992, 5.3213, 15.473], [8.1235, -4.4066, 11.9562], [9.3376, -1.1507, 11.9453], [6.8629, -2.0964, 13.8134], [5.6147, -5.3449, 13.8167], [8.0416, -4.3836, 15.4073], [9.4117, -1.1238, 15.4167], [8.1324, 2.1043, 11.9508], [9.3333, 5.3603, 11.9544], [6.8791, 4.4117, 13.799], [5.6389, 1.1518, 13.7861], [8.0621, 2.1306, 15.413], [9.4093, 5.3852, 15.4174], [8.1314, 8.6167, 11.9608], [9.3409, 11.8739, 11.9371], [16.8234, -2.1001, 13.7934], [15.5929, -5.3572, 13.8201], [8.0438, 8.6432, 15.4214], [9.4263, 12.0038, 15.4422], [13.1142, -4.4096, 11.9448], [14.3204, -1.1511, 11.9461], [11.8502, -2.0967, 13.8085], [10.5918, -5.3415, 13.7871], [13.0512, -4.3561, 15.3975], [14.3965, -1.1259, 15.409], [13.1158, 2.1041, 11.949], [14.3219, 5.36, 11.9531], [11.8517, 4.4178, 13.8132], [10.603, 1.1575, 13.8101], [13.032, 2.1322, 15.4129], [14.3965, 5.3865, 15.4166], [13.1128, 8.6171, 11.952], [4.3547, -1.1412, 11.9519], [1.8726, -2.0609, 13.8406], [10.5929, 7.6868, 13.8281], [13.0269, 8.6572, 15.4154], [4.4137, -1.0908, 15.4023], [18.1082, 2.1158, 11.953], [9.3193, -7.6772, 11.9561], [6.8606, -8.6254, 13.8102], [15.5787, 1.1558, 13.8031], [18.0198, 2.0676, 15.4268], [9.4468, -7.6157, 15.4461], [11.7189, -8.8623, 16.6943]]}}}, "across [001]": {"the hops in one period of r²SCAN's route, each in some orientation and sense": [4, 2, 4, 2], "limiting hop": {"r²SCAN": 4, "PBEsol": 4, "RPBE": 4}, "migration barrier, eV": {"r²SCAN": 1.56, "PBEsol": 1.49, "RPBE": 1.42, "spread": "0.13 eV, or 9% of their mean size"}, "each method's limiting saddle over the plain Ti adatom on (010), eV": {"r²SCAN": 0.94, "PBEsol": 0.79, "RPBE": 0.82}, "activation energy, with its formation, eV": {"r²SCAN": 2.55, "PBEsol": 2.44, "RPBE": 2.4, "spread": "0.15 eV, or 6% of their mean size"}, "rates": {"r²SCAN unstable mode, i THz": 3.1, "r²SCAN Vineyard prefactor from form 1, in the fixed cell, THz": 130.0, "log10 of the passages over one such saddle each way, per second, over the number of defects in the lowest form": {"100 °C": {"r²SCAN": -6.9, "PBEsol": -6.0, "RPBE": -5.1, "spread": 1.8}, "300 °C": {"r²SCAN": 0.4, "PBEsol": 1.0, "RPBE": 1.6, "spread": 1.2}, "400 °C": {"r²SCAN": 2.5, "PBEsol": 2.9, "RPBE": 3.5, "spread": 1.0}}}, "log10 of the defect's own diffusion coefficient at 300 °C, in cm²/s": {"r²SCAN": -14.6, "PBEsol": -14.0, "RPBE": -13.4}, "log10 of δD, in cm³/s": {"100 °C": {"r²SCAN": -42.9, "PBEsol": -41.3, "RPBE": -40.8, "spread": 2.1}, "300 °C": {"r²SCAN": -30.8, "PBEsol": -29.8, "RPBE": -29.5, "spread": 1.3}, "400 °C": {"r²SCAN": -27.5, "PBEsol": -26.6, "RPBE": -26.4, "spread": 1.1}}, "limiting saddle, in r²SCAN": {"moving atoms": [{"element": "Ti", "off the straight line": 0.44, "neighbours": {"Ti": "1 at 2.55, 1 at 2.67, 1 at 2.86", "Si": "1 at 2.60, 1 at 2.65, 1 at 2.72, 1 at 2.80"}, "Bader charge": 0.83, "moment": 1.02}, {"element": "Ti", "off the straight line": 0.19, "neighbours": {"Si": "1 at 2.40, 1 at 2.57, 1 at 2.75", "Ti": "1 at 2.67, 1 at 2.82, 1 at 3.11"}, "Bader charge": 0.98, "moment": 0.63}, {"element": "Si", "off the straight line": 0.03, "neighbours": {"Si": "1 at 2.46", "Ti": "1 at 2.58, 2 at 2.63, 1 at 2.75, 1 at 3.05"}, "Bader charge": -1.15}], "structure": {"elements, in order": "Si48Ti48Si48Ti49", "positions": [[4.2673, 3.5393, 6.5], [3.2169, 0.2862, 6.5], [10.7012, -10.0456, 8.3157], [11.7516, -6.7924, 8.3157], [4.2673, 3.5393, 10.1314], [3.2169, 0.2862, 10.1314], [9.2569, -2.967, 6.5], [8.2065, -6.2201, 6.5], [5.7117, -3.5393, 8.3157], [6.7621, -0.2862, 8.3157], [9.2569, -2.967, 10.1314], [8.2065, -6.2201, 10.1314], [9.2569, 3.5393, 6.5], [8.2065, 0.2862, 6.5], [5.7117, 2.967, 8.3157], [6.7621, 6.2201, 8.3157], [9.2569, 3.5393, 10.1314], [8.2065, 0.2862, 10.1314], [9.2569, 10.0456, 6.5], [8.2065, 6.7925, 6.5], [15.6908, -3.5393, 8.3157], [16.7412, -0.2862, 8.3157], [9.2569, 10.0456, 10.1314], [8.2065, 6.7925, 10.1314], [14.2464, -2.967, 6.5], [13.196, -6.2201, 6.5], [10.7012, -3.5393, 8.3157], [11.7516, -0.2862, 8.3157], [14.2464, -2.967, 10.1314], [13.196, -6.2201, 10.1314], [14.2464, 3.5393, 6.5], [13.196, 0.2862, 6.5], [10.7012, 2.967, 8.3157], [11.7516, 6.2201, 8.3157], [14.2464, 3.5393, 10.1314], [13.196, 0.2862, 10.1314], [4.2673, -2.967, 6.5], [13.196, 6.7925, 6.5], [10.7012, 9.4733, 8.3157], [1.7726, -0.2862, 8.3157], [4.2673, -2.967, 10.1314], [13.196, 6.7925, 10.1314], [9.2569, -9.4732, 6.5], [18.1855, 0.2862, 6.5], [15.6908, 2.967, 8.3157], [6.7621, -6.7924, 8.3157], [9.2569, -9.4732, 10.1314], [18.1855, 0.2862, 10.1314], [11.8336, -8.6149, 6.5], [10.6193, -11.8681, 6.5], [3.135, 2.1086, 8.3157], [4.3493, 5.3618, 8.3157], [11.8336, -8.6149, 10.1314], [10.6193, -11.8681, 10.1314], [6.8441, -2.1087, 6.5], [5.6298, -5.3618, 6.5], [8.1245, -4.3977, 8.3157], [9.3388, -1.1445, 8.3157], [6.8441, -2.1087, 10.1314], [5.6298, -5.3618, 10.1314], [6.8441, 4.3976, 6.5], [5.6298, 1.1445, 6.5], [8.1245, 2.1086, 8.3157], [9.3388, 5.3618, 8.3157], [6.8441, 4.3976, 10.1314], [5.6298, 1.1445, 10.1314], [16.8231, -2.1087, 6.5], [15.6088, -5.3618, 6.5], [8.1245, 8.6149, 8.3157], [9.3388, 11.8681, 8.3157], [16.8231, -2.1087, 10.1314], [15.6088, -5.3618, 10.1314], [11.8336, -2.1087, 6.5], [10.6193, -5.3618, 6.5], [13.1141, -4.3977, 8.3157], [14.3284, -1.1445, 8.3157], [11.8336, -2.1087, 10.1314], [10.6193, -5.3618, 10.1314], [11.8336, 4.3976, 6.5], [10.6193, 1.1445, 6.5], [13.1141, 2.1086, 8.3157], [14.3284, 5.3618, 8.3157], [11.8336, 4.3976, 10.1314], [10.6193, 1.1445, 10.1314], [1.8545, -2.1087, 6.5], [10.6193, 7.6508, 6.5], [13.1141, 8.6149, 8.3157], [4.3493, -1.1445, 8.3157], [1.8545, -2.1087, 10.1314], [10.6193, 7.6508, 10.1314], [6.8441, -8.6149, 6.5], [15.6088, 1.1445, 6.5], [18.1036, 2.1086, 8.3157], [9.3388, -7.6508, 8.3157], [6.8441, -8.6149, 10.1314], [15.6088, 1.1445, 10.1314], [10.7109, -10.0422, 11.9369], [11.7427, -6.7972, 11.953], [4.2562, 3.4907, 13.763], [3.1992, 0.2619, 13.7417], [10.5094, -10.0292, 15.7573], [11.9094, -6.7539, 15.6873], [5.7289, -3.5392, 11.9382], [6.7673, -0.2783, 11.9522], [9.2744, -2.9687, 13.7468], [8.1954, -6.2231, 13.7466], [5.5377, -3.5092, 15.6767], [6.9541, -0.2452, 15.6877], [5.7063, 2.9589, 11.9534], [6.732, 6.2046, 11.93], [9.2527, 3.6225, 13.7942], [8.2037, 0.3028, 13.7508], [5.5012, 2.9733, 15.6981], [6.8851, 6.246, 15.6545], [15.6895, -3.5289, 11.9574], [16.7799, -0.2776, 11.9946], [9.256, 9.9777, 13.6841], [8.1356, 6.7705, 13.6981], [15.4992, -3.5161, 15.688], [17.0435, -0.2592, 15.832], [10.7097, -3.5343, 11.952], [11.7558, -0.27, 11.9634], [14.2533, -2.9585, 13.7549], [13.1665, -6.2374, 13.7513], [10.5237, -3.4954, 15.6857], [11.9497, -0.2369, 15.6877], [10.6973, 3.0006, 11.979], [11.7674, 6.2164, 11.9405], [14.244, 3.565, 13.7521], [13.2057, 0.3005, 13.7605], [10.4978, 3.1054, 15.7222], [11.891, 6.4006, 15.7491], [10.7006, 9.4742, 11.9165], [1.7655, -0.2912, 11.9433], [4.3203, -2.9766, 13.7264], [13.1739, 6.8561, 13.7617], [10.4739, 8.3602, 16.191], [1.9466, -0.3792, 15.7441], [15.6948, 2.9649, 11.9624], [6.7591, -6.7891, 11.9476], [9.3019, -9.4632, 13.724], [18.3104, 0.1551, 13.9129], [15.4362, 3.0214, 15.7087], [6.9322, -6.7556, 15.6776], [3.133, 2.0907, 11.9385], [4.3322, 5.3417, 11.9603], [11.841, -8.6243, 13.8273], [10.6509, -11.8457, 13.7959], [2.9733, 2.0671, 15.4346], [4.4064, 5.3568, 15.4195], [8.1321, -4.4021, 11.9487], [9.3451, -1.1425, 11.955], [6.8707, -2.0939, 13.8077], [5.6281, -5.347, 13.7967], [8.0349, -4.369, 15.4173], [9.4315, -1.1126, 15.4087], [8.1316, 2.1206, 11.9627], [9.3403, 5.3758, 11.9316], [6.8135, 4.3997, 13.8024], [5.6145, 1.1423, 13.8107], [8.0359, 2.1536, 15.4243], [9.4186, 5.5917, 15.4854], [8.1055, 8.602, 11.915], [9.3328, 11.8519, 11.9222], [16.8331, -2.116, 13.8319], [15.563, -5.3608, 13.7919], [8.0302, 8.5756, 15.404], [9.9301, 11.0203, 15.733], [13.1161, -4.4043, 11.9555], [14.3462, -1.1351, 11.9605], [11.8492, -2.0852, 13.8188], [10.5991, -5.346, 13.8111], [13.0249, -4.3793, 15.4131], [14.4644, -1.1019, 15.4283], [13.1123, 2.1139, 11.9562], [14.3261, 5.3712, 11.9516], [11.84, 4.4887, 13.8632], [10.604, 1.2018, 13.8432], [12.9889, 2.1666, 15.4171], [14.3653, 5.4326, 15.4243], [13.112, 8.6243, 11.938], [4.3529, -1.1448, 11.9407], [1.9122, -2.1192, 13.7094], [10.5727, 7.6319, 13.6738], [12.9503, 8.7918, 15.4193], [4.453, -1.1263, 15.4025], [18.1179, 2.0775, 11.9976], [9.3343, -7.6543, 11.9393], [6.8463, -8.5951, 13.8119], [15.633, 1.162, 13.8425], [17.953, 2.2539, 15.3516], [9.4002, -7.6468, 15.4111], [-0.3869, 0.5755, 16.3806]]}}}}, "in a cell of 96 sites, which isn't used": {"effective formation energy, eV": {"r²SCAN": 1.02, "PBEsol": 0.95, "RPBE": 0.99}, "migration barrier, eV": {"along [001]": {"r²SCAN": 1.09, "PBEsol": 1.19, "RPBE": 1.06}, "across [001]": {"r²SCAN": 1.54, "PBEsol": 1.48, "RPBE": 1.42}}}, "for reference, copper's adatom on (111), calculated alike": {"migration barrier, eV": {"r²SCAN": 0.05, "PBEsol": 0.05, "RPBE": 0.05}, "activation energy, with its formation, eV": {"r²SCAN": 0.94, "PBEsol": 0.99, "RPBE": 0.75}}, "doubts": ["Some of these results are doubtful; see the notes after them."], "notes_on_the_results": {"doubts": ["The search found other magnetic states, lower by up to 0.34 eV in r²SCAN, 0.07 eV in PBEsol and 0.12 eV in RPBE. Their energies are used, but their structures weren't relaxed again. r²SCAN tends to overstate metals' magnetism.", "In r²SCAN the Si adatom on (010) forms for under 0.15 eV, so in equilibrium this face wouldn't stay as it was cut."]}, "run_times": ["r²SCAN relaxation of the crystal, and its stresses in each functional, in the DFT code (8 atoms): 76 s on 16 vCPUs (AMD EPYC).", "r²SCAN relaxation of the clean face in the DFT code (24 atoms): 14 s on 16 vCPUs (AMD EPYC).", "r²SCAN relaxation, 13 runs (96 to 193 atoms): 9 to 17 s each on one H100.", "r²SCAN single point, with a search for lower electronic states, in the DFT code, 20 runs (96 to 193 atoms): 33 to 130 s each on one H100.", "PBEsol single point, with a search for lower electronic states, in the DFT code, 20 runs (96 to 193 atoms): 17 to 45 s each on one H100.", "RPBE single point, with a search for lower electronic states, in the DFT code, 20 runs (96 to 193 atoms): 18 to 41 s each on one H100.", "r²SCAN vibrations in the DFT code, 2 runs (96 to 192 atoms): 63 to 130 s each on one H100.", "search for forms and paths on a learned potential, 4 runs (97 to 193 atoms): 654 to 2,193 s each on 16 vCPUs (AMD EPYC, Intel Xeon).", "r²SCAN single points on proposed structures in the DFT code, 3 runs (97 atoms): 54 to 655 s each on 16 vCPUs (AMD EPYC, Intel Xeon).", "r²SCAN climbing-image elastic band in the DFT code, 15 runs (97 to 193 atoms): 23 to 96 s each on one H100.", "r²SCAN vibrations, for some of the atoms, in the DFT code, 51 runs (97 to 193 atoms): 101 to 290 s each on one H100.", "r²SCAN single points on proposed structures in the DFT code, 3 runs (193 atoms): 14 to 28 s each on one H100."]}